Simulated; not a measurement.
{"formula": "YGaI", "space_group": "P-3m1", "property": "electric field gradients and quadrupole couplings", "method": {"name": "r²SCAN+rVV10", "program": "dft", "known_error": "In our tests on 74 crystals, 83 quadrupole couplings of various elements lay typically 10% from the measured ones, and within 25% four times in five, though small ones can be far off."}, "notes": ["The gradients are for atoms at rest. Vzz is the tensor's principal value of largest size. A coupling is the size of eQVzz/h, for the isotope's tabulated quadrupole moment Q (Stone, IAEA, INDC(NDS)-0833, 2021).", "Spin–orbit coupling is left out, which can move the gradients at and beside I. In our tests it moved some heavy elements' by next to nothing, and Bi's in Bi₂Se₃ by over half."], "caution": "Some of these results are doubtful; see the notes after them.", "values": {"sites": {"Y": {"Vzz_1e21_V_per_m2": 0.76, "asymmetry": 0.0}, "Ga": {"Vzz_1e21_V_per_m2": -1.62, "asymmetry": 0.0, "isotope": "69Ga", "quadrupole_coupling_size_MHz": 6.69, "highest_NQR_line_MHz": 3.34}, "I": {"Vzz_1e21_V_per_m2": 1.73, "asymmetry": 0.0, "Vzz_axis": "along c", "isotope": "127I", "quadrupole_coupling_size_MHz": 28.7, "highest_NQR_line_MHz": 8.62}}}, "structure": {"cell": {"a": 4.158, "c": 11.46}, "sites": [["Y", "2c", 0, 0, 0.1756], ["Ga", "2d", "1/3", "2/3", 0.0286], ["I", "2d", "1/3", "2/3", 0.6499]], "relaxed_in": "r²SCAN+rVV10", "starting_structure": "a calculated one from the Materials Project"}, "ground_state": {"method": "r²SCAN+rVV10", "program": "dft", "energy_above_hull_meV_per_atom": 0, "magnetic_order": "none"}, "notes_on_the_results": {"notes": ["By Löwdin's projections, I's p orbital along the axis of Vzz holds 1.75 electrons, and the two across it 1.75 each on average. These counts move charge from anions to cations, so they compare only between sites with like neighbours, and to about 0.03 electron. In our tests an imbalance of under 0.2 electron followed the gradient poorly.", "At Y and Ga, a coarser mesh of k-points may change the gradient by up to a quarter, or by 0.04 × 10²¹ V/m² where it is small."]}, "run_times": {"this_property": ["r²SCAN+rVV10 single point with electric field gradients, 2 runs (6 atoms): 8 s (1,125 k-points) and 12 s (2,800 k-points) on 16 vCPUs (AMD EPYC).", "r²SCAN+rVV10 single point (6 atoms, 576 k-points): 23 s on 4 vCPUs (AMD EPYC).", "Together these used 6.9 vCPU-minutes."]}}